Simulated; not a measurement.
{"title": "Ligand's removal by a reducing agent's fragment, on bare Ir(111): first SiMe₃Cl dissociates at its bond to Cl; and in this step the two parts join again and leave", "sort": "ligand's removal by a reducing agent's fragment", "process": "Steps of this sort occur in the reducing step of a metal's deposition. These molecules and this surface are one of many combinations that were calculated for comparison, and need not be a working process.", "equation": "Cl* + SiMe₃* → SiMe₃Cl", "notation": "A star marks what is bound to the surface. Me is methyl.", "surface": "bare Ir(111), carrying the product of SiMe₃Cl → SiMe₃* + Cl*. Its Si atom is bonded to one Ir of the face's own", "molecules": ["SiMe₃Cl, chlorotrimethylsilane"], "series": [{"series": "on several surfaces: first SiMe₃Cl dissociates at its bond to Cl; and in this step the two parts join again and leave", "what_changes": "the surface", "here": "bare Ir(111)"}, {"series": "on bare Ir(111): first SiMe₃L dissociates at its bond to L; and in this step the two parts join again and leave", "what_changes": "the ligand L", "here": "Cl"}, {"series": "on bare Ir(111): first a precursor of Si dissociates at its bond to Cl; and in this step the two parts join again and leave", "what_changes": "the rest of the precursor", "here": "SiMe₃Cl"}], "method": {"slab": "The slab was cut from the bulk crystal, with 4 atomic layers. The lowest 2 are held at the bulk's places. The cell has r²SCAN+rVV10's own lattice constants. For this record DFT relaxed all but the 32 held atoms of the slab's 78 (Ir₆₄SiC₃H₉Cl), in a periodic cell of 10.84 by 10.84 Å at 120° (1.02 nm²) that is 25 Å high.", "dft": "Plane-wave PAW DFT in our DFT code, with a cutoff of 570 eV (around which the plane waves fade out), a 3×3 mesh of k-points shifted from Γ by 0.5 and 0.5 of a step, Gaussian smearing of 0.2 eV and a dipole correction. Each gas is one molecule in a box, at the same cutoff. Structures were converged on r²SCAN+rVV10's own forces, to 0.03 eV/Å unless a doubt says otherwise, by our optimiser, in which a learned potential only chooses the next point. Each energy is then a single point with a search for lower electronic states, magnetic ones included. The values in rev-vdW-DF2 and RPBE are such single points on r²SCAN+rVV10's structures, and not those methods' own minima or saddles. RPBE has no dispersion term, so can put a state that dispersion binds, as it does a large adsorbed molecule, far too high.", "search": "Paths were searched with the potential PET-MAD (PET-MAD-S 1.6, learned from r²SCAN without spin), with D3(BJ) added. From 1 choice of reacting atoms it relaxed 204 poses with the bonds half made, tried to climb from 20 of them to saddles, and drove the bonds from 20 other starts, and found 20 paths, repeats included. A second learned potential made 125 further searches for saddles. The path that is given began as the second potential's proposal. 6 of the lowest paths were then tried in DFT. The record gives one that runs downhill from the gas if there is one, and otherwise the lowest, preferring those without side reactions. Each saddle has a negative curvature in DFT, and was followed down on both sides. A lower path, or another reaction altogether, may exist.", "zero_point_terms": "They are harmonic, from the vibrations of 18 atoms at and around the reacting bonds, with all the others held. Each is for r²SCAN+rVV10's own states, and needn't suit a method whose value is between others.", "warnings": "The optimiser's points go through the program's interface for dynamics, which can warn of a trajectory's energy whenever the search jumps to an unrelated structure. A real change of electronic state at a given structure shows against its single point, and is then listed as a doubt."}, "known_errors": ["This sort of step hasn't been checked against measurements. Where 17 of our saddles' energies from the gas were set against experiments, mostly for small molecules on silicon and metals, r²SCAN+rVV10 was off by 0.38 eV on average (70% of their mean size), and too low in 16. On the same structures the error was 0.30 eV (55%) in rev-vdW-DF2, 0.28 eV (51%) in RPBE.", "In 97 random steps of this kind, searched with one potential, a second search with twice the tries found a path more than 0.1 eV lower, or one with no barrier, in 16, where barriers averaged 0.9 eV. Three slower ones hadn't ended, and neither search can find a mechanism that wasn't among its routes.", "On our structures, mostly of non-metals, VASP's single points repeated 133 of r²SCAN+rVV10's barriers to 0.008 eV on average (1% of their mean size), and 159 reaction energies to 0.012 eV (1%). A finer k-mesh moved such values by under 0.01 eV on average (under 1%), and by 0.17 eV at most.", "Energies are electronic ones, extrapolated to no smearing, with no zero-point, thermal or entropy terms and no spin–orbit coupling. They hold for this slab and coverage, and the slab's size wasn't varied for this case."], "reacting_bonds": {"site_and_mechanism": "from neighbouring sites", "bonds_to_form": ["Si65–Cl78"], "bonds_free_to_break_or_stay": ["Si65–Ir51", "Cl78–Ir49", "Cl78–Ir61", "Cl78–Ir64"]}, "outcome": "One saddle was found on the path.", "values": [{"quantity": "barrier", "definition": "The energy of the saddle less that of the surface before the step.", "eV": {"r²SCAN+rVV10": 1.58, "rev-vdW-DF2": 1.37, "RPBE": 1.14}, "agreement": "The slab's 2 methods with dispersion span 0.21 eV, or 13% of r²SCAN+rVV10's value.", "zero_point_term_to_add_eV": {"r²SCAN+rVV10": 0.01}}, {"quantity": "reverse barrier", "definition": "The energy of the saddle less that of the path's end.", "eV": {"r²SCAN+rVV10": 0.89, "rev-vdW-DF2": 0.83, "RPBE": 1.07}, "agreement": "The slab's 2 methods with dispersion span 0.06 eV, or 7% of r²SCAN+rVV10's value.", "zero_point_term_to_add_eV": {"r²SCAN+rVV10": 0.0}}, {"quantity": "reaction energy", "definition": "The energy of the products apart less that of the surface before the step. It's negative where the step releases energy. The surface after was relaxed from this path's end, and may not be in its lowest form.", "eV": {"r²SCAN+rVV10": 1.45, "rev-vdW-DF2": 1.1, "RPBE": -0.41}, "agreement": "The slab's 2 methods with dispersion agree on the sign, and span 0.35 eV, or 24% of r²SCAN+rVV10's value. RPBE, without dispersion, has the opposite sign to r²SCAN+rVV10.", "zero_point_term_to_add_eV": {"r²SCAN+rVV10": 0.02}}, {"quantity": "reaction energy before anything leaves", "definition": "The energy of the path's end less that of the surface before the step.", "eV": {"rev-vdW-DF2": 0.54, "RPBE": 0.07}, "zero_point_term_to_add_eV": {"r²SCAN+rVV10": 0.02}}, {"quantity": "desorption energy of what leaves", "definition": "The energy of the products apart less that of the path's end. It includes the surface's relaxation afterwards, and no barrier to it was searched for.", "eV": {"r²SCAN+rVV10": 0.76, "rev-vdW-DF2": 0.56, "RPBE": -0.48}, "agreement": "The slab's 2 methods with dispersion agree on the sign, and span 0.20 eV, or 26% of r²SCAN+rVV10's value. RPBE, without dispersion, has the opposite sign to r²SCAN+rVV10.", "zero_point_term_to_add_eV": {"r²SCAN+rVV10": 0.0}}], "rate_constants": {"about": "log₁₀ of rates in s⁻¹ over one saddle at one site, by harmonic transition-state theory. Each takes its method's energies, and r²SCAN+rVV10's quantum vibrations of the atoms that the zero-point terms cover, with those under 50 cm⁻¹ raised to that. The spread is that of the methods with dispersion. It isn't the whole error, since tunnelling, other paths, anharmonic motion and the other atoms' entropy are left out. None is given where a barrier is too low for the theory, or from a molecule that the method binds by under 3kT. They haven't been checked against measurements, and aren't rates of growth or etching.", "tables": [{"of": "From the surface before the step over the saddle.", "rates": [{"celsius": 100, "log10_per_second": {"r²SCAN+rVV10": -8.9, "rev-vdW-DF2": -6.0, "RPBE": -3.0}, "spread_in_decades": 2.9}, {"celsius": 200, "log10_per_second": {"r²SCAN+rVV10": -4.3, "rev-vdW-DF2": -2.1, "RPBE": 0.3}, "spread_in_decades": 2.2}, {"celsius": 300, "log10_per_second": {"r²SCAN+rVV10": -1.4, "rev-vdW-DF2": 0.5, "RPBE": 2.5}, "spread_in_decades": 1.9}, {"celsius": 400, "log10_per_second": {"r²SCAN+rVV10": 0.7, "rev-vdW-DF2": 2.3, "RPBE": 4.0}, "spread_in_decades": 1.6}]}, {"of": "Backwards from the path's end over the saddle. The molecule can desorb instead, so this doesn't rank gases by how readily they react.", "rates": [{"celsius": 100, "log10_per_second": {"r²SCAN+rVV10": 0.0, "rev-vdW-DF2": 0.8, "RPBE": null}, "spread_in_decades": 0.8}, {"celsius": 200, "log10_per_second": {"r²SCAN+rVV10": 2.5, "rev-vdW-DF2": 3.1, "RPBE": null}, "spread_in_decades": 0.6}, {"celsius": 300, "log10_per_second": {"r²SCAN+rVV10": 4.1, "rev-vdW-DF2": 4.6, "RPBE": null}, "spread_in_decades": 0.5}, {"celsius": 400, "log10_per_second": {"r²SCAN+rVV10": 5.3, "rev-vdW-DF2": 5.7, "RPBE": null}, "spread_in_decades": 0.4}]}]}, "notes": ["A separate search over sites and conformers found no product of this equation alone that lies more than 0.05 eV below this path's."], "states": {"about": "All of these are r²SCAN+rVV10's, unless a key names another method. An atom's number is its place in the cell, and a bonded neighbour is any atom within about 1.3 times the sum of the covalent radii, which at a saddle can be a mere contact. Energies count from the surface before the step, with any arriving gas far away. An imaginary wavenumber is from DFT's curvature along a direction that the optimiser's model gave, so its size is a lower limit. Where a molecule has no bound empty level, its LUMO is a state of its box. A d band's centre is taken from 10 eV below the Fermi level to 5 eV above. The dipole is the whole cell's, and is positive where its positive end is on top.", "in_order": [{"state": "the surface before the step", "is": "a minimum", "energy_eV": 0.0, "lengths_Å": {"Si65–Cl78": 5.66, "Si65–Ir51": 2.41, "Cl78–Ir49": 2.49, "Cl78–Ir61": 2.5, "Cl78–Ir64": 2.49}, "bonded_neighbours_Å": {"Ir49": "Cl78 2.49, 9 Ir at 2.63 to 2.80", "Ir51": "Si65 2.41, 9 Ir at 2.69 to 2.78", "Ir61": "Cl78 2.50, 9 Ir at 2.63 to 2.80", "Ir64": "Cl78 2.49, 9 Ir at 2.63 to 2.79", "Si65": "C70 1.88, C66 1.88, C74 1.88, Ir51 2.41", "Cl78": "Ir49 2.49, Ir64 2.49, Ir61 2.50"}, "bader_charges_e": {"Ir49": 0.04, "Ir51": -0.56, "Ir61": 0.03, "Ir64": 0.04, "Si65": 2.7, "Cl78": -0.38}, "work_function_eV": 5.01, "d_band_centres_from_the_fermi_level_eV": {"Ir49": -2.56, "Ir51": -2.46, "Ir61": -2.56, "Ir64": -2.55}, "dipole_e_Å": 0.36}, {"state": "the path's start", "is": "a minimum", "energy_eV": 0.02, "lengths_Å": {"Si65–Cl78": 4.3, "Si65–Ir51": 3.72, "Cl78–Ir49": 4.61, "Cl78–Ir61": 2.52, "Cl78–Ir64": 3.73}, "other_bonds_since_the_reactants": "Ir50–Si65, Ir57–Cl78 and Ir60–Cl78 formed"}, {"state": "the saddle", "is": "a saddle", "energy_eV": 1.58, "lengths_Å": {"Si65–Cl78": 2.44, "Si65–Ir51": 4.29, "Cl78–Ir49": 3.58, "Cl78–Ir61": 2.35, "Cl78–Ir64": 3.67}, "angles_deg": {"Ir51–Si65–Cl78": 97, "Ir49–Cl78–Si65": 84, "Ir61–Cl78–Si65": 112, "Ir64–Cl78–Si65": 127}, "imaginary_wavenumber_per_cm": 148, "bonded_neighbours_Å": {"Ir49": "9 Ir at 2.67 to 2.74", "Ir51": "9 Ir at 2.68 to 2.71", "Ir61": "Cl78 2.35, 9 Ir at 2.70 to 2.74", "Ir64": "9 Ir at 2.67 to 2.74", "Si65": "C74 1.86, C70 1.87, C66 1.89, Cl78 2.44", "Cl78": "Ir61 2.35, Si65 2.44"}, "bader_charges_e": {"Ir49": -0.08, "Ir51": -0.09, "Ir61": 0.1, "Ir64": -0.07, "Si65": 2.65, "Cl78": -0.54}, "work_function_eV": 4.69, "dipole_e_Å": 0.54}, {"state": "the path's end", "is": "a minimum", "lengths_Å": {"Si65–Cl78": 2.15, "Si65–Ir51": 5.1, "Cl78–Ir49": 3.8, "Cl78–Ir61": 2.56, "Cl78–Ir64": 3.61}, "bonded_neighbours_Å": {"Ir49": "9 Ir at 2.67 to 2.73", "Ir51": "9 Ir at 2.68 to 2.71", "Ir61": "Cl78 2.56, 9 Ir at 2.71 to 2.73", "Ir64": "9 Ir at 2.67 to 2.74", "Si65": "C66 1.85, C74 1.85, C70 1.86, Cl78 2.15", "Cl78": "Si65 2.15, Ir61 2.56"}, "bader_charges_e": {"Ir49": -0.08, "Ir51": -0.09, "Ir61": 0.04, "Ir64": -0.08, "Si65": 2.93, "Cl78": -0.7}, "work_function_eV": 4.28, "dipole_e_Å": 0.77}, {"state": "the surface after the step", "is": "a minimum", "bonded_neighbours_Å": {"Ir49": "9 Ir at 2.68 to 2.71", "Ir51": "9 Ir at 2.68 to 2.71", "Ir61": "9 Ir at 2.68 to 2.71", "Ir64": "9 Ir at 2.68 to 2.71"}, "bader_charges_e": {"Ir49": -0.07, "Ir51": -0.07, "Ir61": -0.07, "Ir64": -0.07}, "work_function_eV": 5.63, "dipole_e_Å": 0.01}, {"state": "the leaving gas", "is": "a molecule of SiC₃H₉Cl", "lengths_Å": {"Si65–Cl78": 2.08}, "bonded_neighbours_Å": {"Si65": "C70 1.86, C74 1.86, C66 1.86, Cl78 2.08", "Cl78": "Si65 2.08"}, "bader_charges_e": {"Si65": 2.96, "Cl78": -0.81}, "homo_lumo_gap_eV": {"r²SCAN+rVV10": 7.08}}]}, "structures": {"about": "Positions in Å of the reacting groups and the atoms that hold them, with the vacuum along +z. The slab is periodic in its plane, so two bonded atoms may be printed a cell apart. The minima and saddles are r²SCAN+rVV10's.", "the path's start": "Ir49 5.44 -3.14 12.57; Ir50 4.08 -0.77 12.69; Ir51 2.71 1.57 12.57; Ir57 -0.04 -3.11 12.59; Ir60 1.36 -5.52 12.60; Ir61 2.74 -3.12 12.59; Ir64 4.10 -5.50 12.56; Si65 4.14 -0.73 15.11; C66 5.31 0.59 15.78; H67 5.23 0.61 16.87; H68 6.35 0.38 15.52; H69 5.06 1.59 15.41; C70 4.73 -2.37 15.83; H71 4.77 -2.28 16.92; H72 4.06 -3.20 15.59; H73 5.73 -2.63 15.48; C74 2.44 -0.37 15.82; H75 2.08 0.62 15.53; H76 1.69 -1.10 15.50; H77 2.49 -0.40 16.92; Cl78 1.33 -3.93 14.50", "the saddle": "Ir49 5.45 -3.14 12.57; Ir50 4.07 -0.78 12.63; Ir51 2.71 1.57 12.57; Ir57 -0.02 -3.13 12.56; Ir60 1.34 -5.50 12.56; Ir61 2.71 -3.13 12.63; Ir64 4.08 -5.50 12.56; Si65 3.94 -1.03 15.76; C66 5.08 0.47 15.61; H67 5.19 0.80 16.66; H68 6.07 0.22 15.23; H69 4.66 1.30 15.04; C70 4.95 -2.18 16.84; H71 5.48 -1.59 17.59; H72 4.35 -2.94 17.33; H73 5.70 -2.69 16.23; C74 2.33 -0.38 16.43; H75 1.73 0.05 15.63; H76 1.74 -1.15 16.92; H77 2.54 0.42 17.15; Cl78 2.80 -3.04 14.98", "the path's end": "Ir49 5.44 -3.13 12.57; Ir50 4.07 -0.77 12.57; Ir51 2.71 1.57 12.57; Ir57 -0.02 -3.13 12.56; Ir60 1.34 -5.49 12.56; Ir61 2.71 -3.13 12.64; Ir64 4.08 -5.49 12.56; Si65 2.68 -1.71 16.47; C66 4.22 -0.74 16.15; H67 4.34 0.03 16.92; H68 5.11 -1.38 16.16; H69 4.18 -0.24 15.18; C70 2.68 -2.52 18.14; H71 2.70 -1.75 18.92; H72 1.79 -3.13 18.29; H73 3.56 -3.15 18.27; C74 1.11 -0.77 16.15; H75 1.15 -0.24 15.19; H76 0.24 -1.43 16.13; H77 0.96 -0.02 16.93; Cl78 2.70 -3.42 15.18"}, "run_times": ["search for the lowest product with the learned potential PET-MAD and D3(BJ), 2 runs (78 atoms): 103 to 284 s each on 16 vCPUs (AMD EPYC, Intel Xeon).", "first guesses at the step's saddles with the learned potential PET-MAD and D3(BJ), 2 runs (78 atoms): 221 to 430 s each on 16 vCPUs (AMD EPYC, Intel Xeon).", "relaxations with a learned potential, and not DFT, 2 runs (64 to 78 atoms): 3 to 33 s each on one shared H100.", "checks of the proposed structures with the learned potential PET-MAD and D3(BJ), 3 runs (78 atoms): 19 to 122 s each on 8 vCPUs (AMD EPYC, Intel Xeon).", "r²SCAN+rVV10 relaxation in our DFT code, with the learned potential PET-MAD choosing the steps, 9 runs (64 to 78 atoms): 104 to 703 s each on 16 vCPUs (AMD EPYC, Intel Xeon).", "r²SCAN+rVV10 single point in our DFT code, with a search for lower electronic states, 12 runs (64 to 78 atoms): 474 to 4,368 s each on 16 vCPUs (AMD EPYC, AMD EPYC 9755, Intel Xeon).", "r²SCAN+rVV10 relaxation of a molecule in our DFT code, with the learned potential PET-MAD choosing the steps, 3 runs (14 atoms): 47 to 77 s each on 8 vCPUs (Intel Xeon).", "r²SCAN+rVV10 single point of a molecule in our DFT code, with a search for lower electronic states, 3 runs (14 atoms): 57 to 69 s each on 8 vCPUs (Intel Xeon).", "search for the step's paths with the learned potential PET-MAD and D3(BJ) (78 atoms): 2,191 s on 16 vCPUs (AMD EPYC).", "searches for saddles and their ends with a learned potential, and not DFT, 3 runs (78 atoms): 18 to 145 s each on one shared H100.", "turning groups about their bonds, with no energies: 2 s on 4 vCPUs (AMD EPYC).", "r²SCAN+rVV10 search for saddles and their ends in our DFT code, with the learned potential PET-MAD choosing the steps (78 atoms): 3,093 s on 16 vCPUs (AMD EPYC).", "rev-vdW-DF2 single point of a molecule in our DFT code, with a search for lower electronic states (14 atoms): 43 s on 8 vCPUs (Intel Xeon).", "RPBE single point of a molecule in our DFT code, with a search for lower electronic states (14 atoms): 15 s on 8 vCPUs (Intel Xeon).", "rev-vdW-DF2 single point in our DFT code, with a search for lower electronic states (78 atoms): 495 s on 16 vCPUs (Intel Xeon).", "RPBE single point in our DFT code, with a search for lower electronic states (78 atoms): 882 s on 16 vCPUs (Intel Xeon).", "rev-vdW-DF2 single points on 3 structures in our DFT code, with a search for lower electronic states (78 atoms): 1,315 s on 16 vCPUs (AMD EPYC).", "RPBE single points on 3 structures in our DFT code, with a search for lower electronic states (78 atoms): 925 s on 16 vCPUs (AMD EPYC).", "r²SCAN+rVV10 force constants by finite differences in our DFT code, 4 runs (64 to 78 atoms): 859 to 12,465 s each on 16 vCPUs (AMD EPYC, Intel Xeon).", "r²SCAN+rVV10 force constants by finite differences in our DFT code (14 atoms): 516 s on 8 vCPUs (Intel Xeon)."]}